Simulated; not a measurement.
{"formula": "Mn3Ge", "space_group": "Pm-3m", "property": "core-level shift in X-ray photoemission", "of": {"line": "Mn 2p", "reference": "ferromagnetic MnP, in space group 62"}, "method": {"name": "r²SCAN without spin–orbit coupling, with a core electron lifted to the Fermi level on one atom in a supercell of 32 atoms, and the valence electrons relaxed (ΔSCF). Our own script subtracts the reference crystal's result", "program": "VASP 6.6.1", "known_error": "Our only tests on magnets were ten lines of Fe, Co, Ni, NiO, Co₃Sn₂S₂, CuBi₂O₄ and VN (to which r²SCAN gives moments), of which divalent Cu's lay 1.5 eV below the measured one, and the others from 0.7 below to 0.4 above, while in ionic oxides without moments most lines were about 1 eV too high."}, "notes": ["A positive shift is a higher binding energy than the reference's. The initial-state part is from the level's depth in the ground state, and the screening part is positive where the hole is screened less well than in the reference. Satellites, vibrations and surfaces are left out.", "The level's depth is from the crystal's own cell, and the screening part from two runs of the supercell with the same settings, with the hole and without. There the hole's atom is a species of its own, and the others may have softer PAW files.", "The reference was calculated at its measured structure.", "The remaining notes are on the crystal's structure and ground state.", "A real form can lie above another if it is made at high pressure or temperature. DFT can also misrank two forms, as r²SCAN puts rutile above anatase, and hcp Co above bcc.", "A non-collinear magnetic order, of which none was calculated, may be lower.", "r²SCAN can give a metal moments that are too large, or that the real one lacks, and can choose the wrong order.", "r²SCAN's large moments on Mn made several metals' volumes over 5% too large in our tests."], "caution": "Some of these results are doubtful; see the notes after them.", "structure": {"cell": {"a": 3.809}, "sites": [["Mn", "3c", 0, 0.5, 0.5], ["Ge", "1a", 0, 0, 0]], "relaxed_in": "r²SCAN", "starting_structure": "a calculated one from the Materials Project"}, "values": {"binding_energy_from_the_fermi_level_eV": 638.43, "binding_energy_shift_eV": -0.27, "initial_state_part_eV": -0.56, "screening_part_eV": 0.3, "counted_from": "the Fermi level", "reference_counted_from": "the Fermi level"}, "ground_state": {"method": "r²SCAN", "program": "our DFT code", "energy_above_hull_meV_per_atom": 21, "magnetic_order": "antiferromagnetic"}, "notes_on_the_results": {"notes": ["The spins were started in the crystal's antiferromagnetic order. The calculated moment on Mn, if it is real, would split the line into a multiplet. That is left out, since the level is averaged over both spins, so a spectrum's tallest peak may lie elsewhere. The hole changes its atom's valence moment from 3.3 to 2.6 μB. A real line then has satellites, and this is the energy of its best screened part.", "In the reference, the hole changes its atom's moment from 1.9 to 0.3 μB, which is part of the screening there.", "The remaining notes are on the crystal's structure and ground state.", "Another structure of this formula, one from our own calculations in space group I4/mmm, lies 15 meV per atom below the crystal.", "In its magnetic order, a distortion strains the crystal by up to 1.4% and shifts atoms by up to 0.07 Å, which is averaged out in the structure that is given."]}, "run_times": {"this_property": ["VASP, r²SCAN ground state with its core levels, 2 runs (8 atoms, spin-polarised): 3.4 min (810 k-points) and 4.5 min (896 k-points) on 16 vCPUs.", "VASP, r²SCAN ΔSCF core-level binding energy from a ground state and a core-hole run, 2 runs (32 atoms, spin-polarised): 20 min (75 k-points) and 39 min (4×4×4 k-mesh) on 16 vCPUs (Intel Xeon).", "Together these used 18 vCPU-hours.", "Its runs, timed or not, include those on its reference."]}}